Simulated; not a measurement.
{"formula": "ScMg", "space_group": "Pm-3m", "property": "Bader charges", "method": {"name": "r²SCAN, with Bader's analysis of the density", "program": "our DFT code", "known_error": "In our tests on over 100 crystals, our DFT code's and VASP's mean charges of an element differed by 0.01 e in the median, and by about 0.3 e at most, in perchlorates, where our DFT code's match a calculation with all the electrons."}, "notes": ["A Bader charge is not an oxidation state: in a salt it's usually smaller, and in an alloy it also counts how the atoms share the space.", "Our own script averages the atoms' charges, and gives any maximum of the density on a bond between two like atoms of a non-metal or metalloid to those atoms.", "Electrons between the atoms, as in an electride, count as an atom's unless the density has a maximum there."], "caution": "The crystal's structure or ground state is in some doubt; see the notes after the results.", "values": {"mean_charges_e": {"Sc": 0.91, "Mg": -0.91}, "mean_basin_volumes_Å3": {"Sc": 18.4, "Mg": 28.2}}, "structure": {"cell": {"a": 3.598}, "sites": [["Sc", "1a", 0, 0, 0], ["Mg", "1b", 0.5, 0.5, 0.5]], "relaxed_in": "r²SCAN", "starting_structure": "a calculated one from the Materials Project"}, "ground_state": {"method": "r²SCAN", "program": "our DFT code", "energy_above_hull_meV_per_atom": 0, "magnetic_order": "antiferromagnetic", "kind_of_order_is_decided_in_this_method": false}, "notes_on_the_results": {"notes": ["The remaining notes are on the crystal's structure and ground state.", "The magnetic order is undecided, since the lowest states are too close to rank with confidence. DFT often gives a metal weak moments that the real one lacks, so this one's may not be real.", "In its magnetic order, a distortion strains the crystal by up to 0.8%, which is averaged out in the structure that is given."]}, "run_times": {"this_property": ["Our DFT code, r²SCAN single point with Bader charges (4 atoms, 2,744 k-points, spin-polarised): 35 s on 4 vCPUs (AMD EPYC)."]}}